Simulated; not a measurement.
{"formula": "C11H8N2S", "space_group": "P2_1", "property": "band gap under pressure", "method": {"name": "r²SCAN+rVV10, from cells of slightly less and more volume with the shape and atoms relaxed, at 0 K", "program": "dft", "known_error": "In our tests of r²SCAN on nine mostly stiff crystals without moments, the gap's dE/d ln V was on average 1.0 eV from the measured one and its dE/dP 7 meV per GPa, though a soft crystal's error per GPa can be many times that."}, "notes": ["Its molecules, chains or layers are only weakly bound to one another, so the modulus, and any slope per GPa, is rough.", "The remaining notes are on the crystal's structure and ground state.", "In a crystal of molecules, the gap in r²SCAN+rVV10 was typically 35 to 45% narrower than by G₀W₀ in our tests."], "values": {"gap_slope_with_pressure_meV_per_GPa": -199, "gap_slope_with_log_volume_eV": 2.14, "least_direct_gap_slope_with_log_volume_eV": 2.14, "hydrostatic_bulk_modulus_GPa": 10.7}, "structure": {"cell": {"a": 6.413, "b": 7.045, "c": 10.271, "beta": 105.92}, "sites": [["C", "2a", 0.0027, 0, 0.0021], ["C", "2a", 0.0059, 0.9775, 0.698], ["C", "2a", 0.0449, 0.9829, 0.1411], ["C", "2a", 0.1647, 0.9386, 0.9452], ["C", "2a", 0.2084, 0.4303, 0.3247], ["C", "2a", 0.2213, 0.6106, 0.5159], ["C", "2a", 0.2429, 0.9092, 0.2214], ["C", "2a", 0.338, 0.5083, 0.447], ["C", "2a", 0.366, 0.8678, 0.0239], ["C", "2a", 0.4052, 0.8531, 0.1648], ["C", "2a", 0.4827, 0.827, 0.928], ["H", "2a", 0.0774, 0.5273, 0.8102], ["H", "2a", 0.1481, 0.5583, 0.0596], ["H", "2a", 0.27, 0.343, 0.2571], ["H", "2a", 0.2659, 0.8949, 0.3293], ["H", "2a", 0.2786, 0.682, 0.6125], ["H", "2a", 0.3559, 0.2694, 0.0544], ["H", "2a", 0.4424, 0.298, 0.7724], ["H", "2a", 0.5116, 0.4882, 0.4823], ["N", "2a", 0.1729, 0.9345, 0.8131], ["N", "2a", 0.3676, 0.8664, 0.8034], ["S", "2a", 0.0491, 0.1177, 0.5697]], "relaxed_in": "r²SCAN+rVV10", "starting_structure": "a measured one from the Crystallography Open Database"}, "ground_state": {"method": "r²SCAN+rVV10", "program": "dft", "energy_above_hull_meV_per_atom": 269, "band_gap_eV": 2.98, "magnetic_order": "none"}, "notes_on_the_results": {"notes": ["With 2% less and more volume (steps of 0.02 in ln V), and the shape and atoms relaxed, the pressure changes by +0.24 and −0.19 GPa, which is a bulk modulus of 10.7 GPa. Each 1% of volume changes a by 0.23%, b by 0.33% and c by 0.51%, and the angles too.", "The r²SCAN+rVV10 gap changes by −43 meV when squeezed and by +43 meV when stretched, so dE/d ln V is 2.14 eV and dE/dP is −199.4 meV per GPa.", "The gap stays direct, so the least direct gap has nearly the same slope.", "The remaining notes are on the crystal's structure and ground state.", "Its volume ends 5% smaller than in the measured structure from which it began. The calculation leaves out thermal and zero-point expansion."]}, "run_times": {"this_property": ["r²SCAN+rVV10 relaxation in a fixed cell, 9 runs (44 atoms, 90 k-points): from 13 s (1 step) to 2.6 min (10 steps) on 16 vCPUs, summing to 9.8 min.", "r²SCAN+rVV10 single point with band energies, 3 runs (44 atoms, 24 k-points, bands at 36 k-points): 11 to 31 s each on 16 vCPUs, summing to 54 s.", "Together these used 2.9 vCPU-hours."]}}